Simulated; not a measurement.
{"pair": "Sc–Te", "atomic_numbers": [21, 52], "series": ["Short-range repulsion between Sc and another atom", "Short-range repulsion between Te and another atom"], "about": "The energy of two neutral atoms as they're pushed together, over that of the separate atoms in the same method. It sets how an ion scatters and slows in plasma etching, sputtering and implantation. Each value is that of the lowest electronic state found with the nuclei at rest. A real collision can be too fast to stay in that state, and can eject electrons, and in a solid the neighbours change the last few eV.", "method": "All-electron calculations in PySCF, spin-unrestricted, with scalar relativity (spin-free X2C), Gaussian nuclei, density fitting and no spin–orbit coupling. The basis is Dyall's uncontracted all-electron triple-zeta one, to which we added even-tempered diffuse functions, and d and f functions in its gaps. It has no counterpoise correction. Of the functionals, r²SCAN is the main one, and only ωB97M-V has a term for dispersion.", "search": "At each distance r²SCAN searched the spins and the numbers of filled σ, π, δ and φ orbitals, in the like double-zeta basis, with real orbitals and the symmetry C2v. It moved one electron at a time, tried the neighbouring distances' configurations and orbitals, and tried opposite spins on the two atoms. The other methods ranked up to twelve of its configurations within 2 eV of its lowest, in that basis. Its own lowest few and each of theirs were then run in the triple-zeta basis, where each method gives its lowest. They all start from r²SCAN's orbitals, so they can miss a state that it puts higher or lacks, as where Hartree–Fock would part the two spins further, or slide into another of the same symmetry. No solution's stability was tested, so one may be a saddle point, and too high. For each free atom, up to eight within 2 eV were run in every method. A d-block atom was also run from every high-spin filling of its s and d orbitals, and of their hybrids. Under about 100 eV, Hartree–Fock then made a like search of its own for the pair, and gives the lower of its two results. MP2 and CCSD(T) weren't run on that search's states.", "correlated_methods": "CCSD(T) is unrestricted MP2 in the triple-zeta basis, plus the difference between CCSD(T) and MP2 in the double-zeta one, without its highest empty orbitals. For the pair it's the lowest over the configurations that are lowest in r²SCAN, ωB97M-V or MP2. A run with an amplitude over 0.6 has broken down, and isn't counted, for the pair or for an atom. CCSD(T) also needs the same Hartree–Fock determinant in both bases. So under 100 eV it isn't given where a jump in the difference between their MP2 correlation energies suggests otherwise, as at about 0.2% of points. MP2 and CCSD(T) correlate the outer 35 of the 73 electrons, and are given only at distances where a gap still lies between those and the rest. In MP2 tests of four heavy pairs that freeze shallow shells, that raised the repulsion by up to 4% at 20 to 110 eV, and by up to 16% at a few eV.", "formulas": "ZBL, Kr–C and Molière aren't calculations of this pair. They're the general screened Coulomb formulas that simulators of sputtering and implantation use, with the last two on Firsov's screening length, as in SDTrimSP's manual (Mutzke et al., report IPP 2019-02).", "numerical_checks": "A sample of 89 pairs was searched again, about twice as widely. Atoms with open d shells are the hardest to search, and there is one such atom in 39 of those pairs, and two in 14. Of the sample's 1845 distances, the second search was over 0.05 eV lower at 5 (at worst by 0.08 eV, for Mg–La at 2.2 Å, or 4% of its energy of 2.11 eV), and the first at 4 (at worst by 0.12 eV, for Br–Zr at 2 Å, or 7.1% of its energy of -1.67 eV). At 24 test geometries of 12 pairs, a much finer grid, exact integrals on the same density, and dropping fewer nearly dependent functions each moved r²SCAN's repulsion by at most 0.004 eV, and at most 0.7%.", "lab_check": "This sort of pair hasn't been checked against measurements, which we have only for pairs of noble gases. Pairs of noble gases missed our check against 26 curves of 14 pairs, which were fitted to the scattering of fast beams between 1954 and 1974, and mostly come from one review (Leonas, Sov. Phys. Usp. 15, 266 (1973)). At the middles of those curves, from 0.4 to 78 eV, r²SCAN's closest approach is off by a mean 5.4% (the mark was 5%, the signed mean is +3.7% and the worst 13%), CCSD(T)'s by 5.4% and the ZBL formula's by 9.7%. In its changes between pairs, of a mean 0.61 Å, r²SCAN is off by 21% (the mark was a third), with the right sign in 219 of the 222 over 0.1 Å.", "free_atoms_in_r²SCAN": {"Sc": {"spin": 1, "highest_filled_level_eV": -3.69}, "Te": {"spin": 2, "highest_filled_level_eV": -5.5}}, "energies_eV": [{"distance_Å": 0.25, "r²SCAN": 11136.4, "LDA": 11108.2, "PBE0": 11131.1, "ωB97M-V": 11137.7, "Hartree–Fock": 11157.3, "MP2": 11147.3, "ZBL": 11147.3, "Kr–C": 10798.0, "Molière": 10858.2}, {"distance_Å": 0.3, "r²SCAN": 7219.8, "LDA": 7198.9, "PBE0": 7215.9, "ωB97M-V": 7220.9, "Hartree–Fock": 7233.9, "MP2": 7226.5, "CCSD(T)": 7227.6, "ZBL": 7206.2, "Kr–C": 7012.4, "Molière": 7318.4}, {"distance_Å": 0.35, "r²SCAN": 4869.3, "LDA": 4852.0, "PBE0": 4866.3, "ωB97M-V": 4870.3, "Hartree–Fock": 4880.6, "MP2": 4873.7, "CCSD(T)": 4874.9, "ZBL": 4864.0, "Kr–C": 4743.7, "Molière": 5160.9}, {"distance_Å": 0.4, "r²SCAN": 3420.0, "LDA": 3404.7, "PBE0": 3417.8, "ωB97M-V": 3421.3, "Hartree–Fock": 3431.5, "MP2": 3424.7, "CCSD(T)": 3425.8, "ZBL": 3395.8, "Kr–C": 3310.9, "Molière": 3756.5}, {"distance_Å": 0.45, "r²SCAN": 2487.6, "LDA": 2473.8, "PBE0": 2485.9, "ωB97M-V": 2489.2, "Hartree–Fock": 2499.7, "MP2": 2492.3, "CCSD(T)": 2493.6, "ZBL": 2435.9, "Kr–C": 2369.7, "Molière": 2797.1}, {"distance_Å": 0.5, "r²SCAN": 1858.7, "LDA": 1846.8, "PBE0": 1857.5, "ωB97M-V": 1860.3, "Hartree–Fock": 1870.8, "MP2": 1863.2, "CCSD(T)": 1864.5, "ZBL": 1786.4, "Kr–C": 1731.8, "Molière": 2118.0}, {"distance_Å": 0.6, "r²SCAN": 1048.4, "LDA": 1039.3, "PBE0": 1047.4, "ωB97M-V": 1049.9, "Hartree–Fock": 1058.2, "MP2": 1051.4, "CCSD(T)": 1052.6, "ZBL": 1012.1, "Kr–C": 972.7, "Molière": 1258.1}, {"distance_Å": 0.7, "r²SCAN": 617.8, "LDA": 610.9, "PBE0": 617.4, "ωB97M-V": 619.4, "Hartree–Fock": 626.7, "MP2": 619.9, "CCSD(T)": 621.3, "ZBL": 604.2, "Kr–C": 575.6, "Molière": 771.9}, {"distance_Å": 0.8, "r²SCAN": 390.0, "LDA": 384.4, "PBE0": 389.9, "ωB97M-V": 391.6, "Hartree–Fock": 398.5, "MP2": 391.5, "CCSD(T)": 393.1, "ZBL": 374.9, "Kr–C": 354.1, "Molière": 484.3}, {"distance_Å": 0.9, "r²SCAN": 258.4, "LDA": 253.9, "PBE0": 258.4, "ωB97M-V": 259.7, "Hartree–Fock": 265.9, "MP2": 259.3, "CCSD(T)": 260.7, "ZBL": 239.8, "Kr–C": 224.3, "Molière": 308.8}, {"distance_Å": 1.0, "r²SCAN": 175.5, "LDA": 171.4, "PBE0": 175.4, "ωB97M-V": 176.6, "Hartree–Fock": 182.7, "MP2": 176.1, "CCSD(T)": 177.5, "ZBL": 157.2, "Kr–C": 145.3, "Molière": 199.4}, {"distance_Å": 1.1, "r²SCAN": 119.3, "LDA": 115.7, "PBE0": 119.4, "ωB97M-V": 120.6, "Hartree–Fock": 125.8, "MP2": 120.0, "CCSD(T)": 121.2, "ZBL": 105.3, "Kr–C": 95.71, "Molière": 130.1}, {"distance_Å": 1.2, "r²SCAN": 79.92, "LDA": 76.81, "PBE0": 80.14, "ωB97M-V": 81.31, "Hartree–Fock": 86.08, "MP2": 80.53, "CCSD(T)": 81.65, "ZBL": 71.84, "Kr–C": 63.87, "Molière": 85.59}, {"distance_Å": 1.3, "r²SCAN": 53.69, "LDA": 51.04, "PBE0": 54.0, "ωB97M-V": 55.01, "Hartree–Fock": 59.36, "MP2": 54.26, "CCSD(T)": 55.28, "ZBL": 49.85, "Kr–C": 43.06, "Molière": 56.7}, {"distance_Å": 1.4, "r²SCAN": 36.39, "LDA": 33.89, "PBE0": 36.68, "ωB97M-V": 37.34, "Hartree–Fock": 41.36, "MP2": 36.62, "CCSD(T)": 37.49, "ZBL": 35.14, "Kr–C": 29.26, "Molière": 37.78}, {"distance_Å": 1.5, "r²SCAN": 24.47, "LDA": 22.2, "PBE0": 24.69, "ωB97M-V": 25.26, "Hartree–Fock": 28.87, "MP2": 24.61, "CCSD(T)": 25.35, "ZBL": 25.12, "Kr–C": 20.02, "Molière": 25.31}, {"distance_Å": 1.6, "r²SCAN": 15.83, "LDA": 13.65, "PBE0": 15.89, "ωB97M-V": 16.43, "Hartree–Fock": 19.86, "MP2": 15.96, "CCSD(T)": 16.54, "ZBL": 18.2, "Kr–C": 13.77, "Molière": 17.03}, {"distance_Å": 1.8, "r²SCAN": 4.945, "LDA": 3.178, "PBE0": 5.092, "ωB97M-V": 5.645, "Hartree–Fock": 8.585, "MP2": 5.219, "CCSD(T)": 5.715, "ZBL": 9.89, "Kr–C": 6.604, "Molière": 7.795}, {"distance_Å": 2.0, "r²SCAN": -0.504, "LDA": -1.964, "PBE0": -0.303, "ωB97M-V": 0.241, "Hartree–Fock": 2.739, "MP2": -0.223, "CCSD(T)": 0.22, "ZBL": 5.589, "Kr–C": 3.21, "Molière": 3.613}, {"distance_Å": 2.2, "r²SCAN": -2.953, "LDA": -4.193, "PBE0": -2.707, "ωB97M-V": -2.166, "Hartree–Fock": -0.02, "MP2": -2.618, "CCSD(T)": -2.263, "ZBL": 3.26, "Kr–C": 1.577, "Molière": 1.692}], "closest_approach": {"about": "The turning point of a head-on collision with that energy in the centre-of-mass frame, by interpolating each method's energies.", "values": [{"energy_eV": 1, "distance_Å": {"r²SCAN": 1.927, "LDA": 1.867, "PBE0": 1.935, "ωB97M-V": 1.96, "Hartree–Fock": 2.072, "MP2": 1.939, "CCSD(T)": 1.96, "ZBL": 2.671, "Kr–C": 2.33, "Molière": 2.34}, "formulas'_errors_in_%_of_r²SCAN's_distance": {"ZBL": 38.6, "Kr–C": 20.9, "Molière": 21.4}, "of_the_methods_but_Hartree–Fock": {"spread_in_%_of_r²SCAN's_distance": 4.8, "against_ZBL": "all stop the atoms closer together"}}, {"energy_eV": 3, "distance_Å": {"r²SCAN": 1.856, "LDA": 1.805, "PBE0": 1.861, "ωB97M-V": 1.879, "Hartree–Fock": 1.989, "MP2": 1.865, "CCSD(T)": 1.881, "ZBL": 2.232, "Kr–C": 2.019, "Molière": 2.049}, "formulas'_errors_in_%_of_r²SCAN's_distance": {"ZBL": 20.2, "Kr–C": 8.8, "Molière": 10.4}, "of_the_methods_but_Hartree–Fock": {"spread_in_%_of_r²SCAN's_distance": 4.1, "against_ZBL": "all stop the atoms closer together"}}, {"energy_eV": 10, "distance_Å": {"r²SCAN": 1.69, "LDA": 1.655, "PBE0": 1.692, "ωB97M-V": 1.702, "Hartree–Fock": 1.767, "MP2": 1.694, "CCSD(T)": 1.704, "ZBL": 1.796, "Kr–C": 1.687, "Molière": 1.736}, "formulas'_errors_in_%_of_r²SCAN's_distance": {"ZBL": 6.3, "Kr–C": -0.2, "Molière": 2.7}, "of_the_methods_but_Hartree–Fock": {"spread_in_%_of_r²SCAN's_distance": 2.9, "against_ZBL": "all stop the atoms closer together"}}, {"energy_eV": 30, "distance_Å": {"r²SCAN": 1.449, "LDA": 1.43, "PBE0": 1.452, "ωB97M-V": 1.457, "Hartree–Fock": 1.489, "MP2": 1.451, "CCSD(T)": 1.458, "ZBL": 1.447, "Kr–C": 1.394, "Molière": 1.457}, "formulas'_errors_in_%_of_r²SCAN's_distance": {"ZBL": -0.2, "Kr–C": -3.9, "Molière": 0.6}, "of_the_methods_but_Hartree–Fock": {"spread_in_%_of_r²SCAN's_distance": 1.9, "against_ZBL": "they disagree on the sign"}}, {"energy_eV": 100, "distance_Å": {"r²SCAN": 1.144, "LDA": 1.136, "PBE0": 1.145, "ωB97M-V": 1.148, "Hartree–Fock": 1.16, "MP2": 1.146, "CCSD(T)": 1.149, "ZBL": 1.113, "Kr–C": 1.089, "Molière": 1.163}, "formulas'_errors_in_%_of_r²SCAN's_distance": {"ZBL": -2.7, "Kr–C": -4.8, "Molière": 1.6}, "of_the_methods_but_Hartree–Fock": {"spread_in_%_of_r²SCAN's_distance": 1.1, "against_ZBL": "all stop the atoms farther apart"}}, {"energy_eV": 300, "distance_Å": {"r²SCAN": 0.863, "LDA": 0.859, "PBE0": 0.863, "ωB97M-V": 0.864, "Hartree–Fock": 0.869, "MP2": 0.864, "CCSD(T)": 0.865, "ZBL": 0.849, "Kr–C": 0.836, "Molière": 0.907}, "formulas'_errors_in_%_of_r²SCAN's_distance": {"ZBL": -1.6, "Kr–C": -3.1, "Molière": 5.1}, "of_the_methods_but_Hartree–Fock": {"spread_in_%_of_r²SCAN's_distance": 0.7, "against_ZBL": "all stop the atoms farther apart"}}, {"energy_eV": 1000, "distance_Å": {"r²SCAN": 0.609, "LDA": 0.607, "PBE0": 0.608, "ωB97M-V": 0.609, "Hartree–Fock": 0.61, "MP2": 0.609, "CCSD(T)": 0.609, "ZBL": 0.602, "Kr–C": 0.595, "Molière": 0.646}, "formulas'_errors_in_%_of_r²SCAN's_distance": {"ZBL": -1.1, "Kr–C": -2.2, "Molière": 6.2}, "of_the_methods_but_Hartree–Fock": {"spread_in_%_of_r²SCAN's_distance": 0.4, "against_ZBL": "all stop the atoms farther apart"}}, {"energy_eV": 3000, "distance_Å": {"r²SCAN": 0.42, "LDA": 0.4192, "PBE0": 0.4199, "ωB97M-V": 0.4201, "Hartree–Fock": 0.4206, "MP2": 0.4202, "CCSD(T)": 0.4203, "ZBL": 0.4182, "Kr–C": 0.4144, "Molière": 0.4378}, "formulas'_errors_in_%_of_r²SCAN's_distance": {"ZBL": -0.4, "Kr–C": -1.3, "Molière": 4.2}, "of_the_methods_but_Hartree–Fock": {"spread_in_%_of_r²SCAN's_distance": 0.3, "against_ZBL": "all stop the atoms farther apart"}}]}, "momentum_transfer_cross_section": {"about": "The classical scattering integral of 1 − cos θ over the impact area, at that energy in the centre-of-mass frame, by our own quadrature. A calculated curve counts only where it's positive, so the pair's attraction is left out. The nuclear stopping is the energy that the moving atom loses to one at rest, integrated over the impact area, and so is that area times half its loss in a head-on collision. It's for the elements' mean masses, and leaves out electronic stopping.", "values": [{"energy_eV": 100, "area_Å²": {"r²SCAN": 4.84, "LDA": 4.75, "PBE0": 4.84, "ωB97M-V": 4.87, "Hartree–Fock": 5.0, "MP2": 4.85, "CCSD(T)": 4.88, "ZBL": 4.56, "Kr–C": 4.34, "Molière": 4.88}, "formulas'_errors_in_%_of_r²SCAN's_area": {"ZBL": -5.6, "Kr–C": -10.2, "Molière": 0.9}, "nuclear_stopping": {"Sc on Te": {"energy_in_the_laboratory_eV": 135, "eV_Å²": {"r²SCAN": 252.0, "ZBL": 238.0}}, "Te on Sc": {"energy_in_the_laboratory_eV": 384, "eV_Å²": {"r²SCAN": 715.0, "ZBL": 675.0}}}}, {"energy_eV": 300, "area_Å²": {"r²SCAN": 2.9, "LDA": 2.87, "PBE0": 2.9, "ωB97M-V": 2.91, "Hartree–Fock": 2.95, "MP2": 2.9, "CCSD(T)": 2.91, "ZBL": 2.73, "Kr–C": 2.64, "Molière": 3.07}, "formulas'_errors_in_%_of_r²SCAN's_area": {"ZBL": -5.8, "Kr–C": -8.8, "Molière": 6.1}, "nuclear_stopping": {"Sc on Te": {"energy_in_the_laboratory_eV": 406, "eV_Å²": {"r²SCAN": 453.0, "ZBL": 426.0}}, "Te on Sc": {"energy_in_the_laboratory_eV": 1152, "eV_Å²": {"r²SCAN": 1280.0, "ZBL": 1210.0}}}}, {"energy_eV": 1000, "area_Å²": {"r²SCAN": 1.46, "LDA": 1.45, "PBE0": 1.46, "ωB97M-V": 1.46, "Hartree–Fock": 1.47, "MP2": 1.46, "CCSD(T)": 1.47, "ZBL": 1.43, "Kr–C": 1.39, "Molière": 1.65}, "formulas'_errors_in_%_of_r²SCAN's_area": {"ZBL": -2.2, "Kr–C": -4.7, "Molière": 13.1}, "nuclear_stopping": {"Sc on Te": {"energy_in_the_laboratory_eV": 1352, "eV_Å²": {"r²SCAN": 761.0, "ZBL": 744.0}}, "Te on Sc": {"energy_in_the_laboratory_eV": 3838, "eV_Å²": {"r²SCAN": 2160.0, "ZBL": 2110.0}}}}, {"energy_eV": 3000, "area_Å²": {"r²SCAN": 0.736, "LDA": 0.733, "PBE0": 0.736, "ωB97M-V": 0.737, "Hartree–Fock": 0.739, "MP2": 0.737, "CCSD(T)": 0.738, "ZBL": 0.721, "Kr–C": 0.707, "Molière": 0.816}, "formulas'_errors_in_%_of_r²SCAN's_area": {"ZBL": -2.1, "Kr–C": -4.0, "Molière": 10.8}, "nuclear_stopping": {"Sc on Te": {"energy_in_the_laboratory_eV": 4057, "eV_Å²": {"r²SCAN": 1150.0, "ZBL": 1130.0}}, "Te on Sc": {"energy_in_the_laboratory_eV": 11515, "eV_Å²": {"r²SCAN": 3270.0, "ZBL": 3200.0}}}}]}, "electronic_states": {"about": "In r²SCAN. The screening is the energy as a share of the bare nuclei's repulsion. The spin is the excess of electrons with one spin over those with the other, or 2S. Where S² is well over S(S + 1), the determinant mixes several spin states, and its spin needn't be the true ground state's. Other methods' spins are given where their lowest configuration's differs. A dipole is positive if the second atom's end is. The next configuration's energy is over the lowest's, and is given only where one that was run lies within 1 eV. It has to differ in its numbers of σ, π, δ or φ electrons, or of doubly filled orbitals.", "values": [{"distance_Å": 0.25, "screening": 0.177, "electrons": "28 σ, 29 π, 12 δ, 4 φ", "S²": 0.79, "highest_filled_level_eV": -3.06, "dipole_D": 0.86, "starts_tried": 19}, {"distance_Å": 0.3, "screening": 0.138, "electrons": "30 σ, 30 π, 12 δ, 1 φ", "S²": 1.76, "highest_filled_level_eV": -4.63, "dipole_D": 2.42, "next_configuration_eV": 0.23, "starts_tried": 14}, {"distance_Å": 0.35, "screening": 0.108, "electrons": "29 σ, 32 π, 12 δ", "S²": 0.76, "highest_filled_level_eV": -5.04, "dipole_D": 1.17, "starts_tried": 7}, {"distance_Å": 0.4, "screening": 0.087, "electrons": "29 σ, 32 π, 12 δ", "S²": 0.76, "highest_filled_level_eV": -4.65, "dipole_D": 1.01, "starts_tried": 8}, {"distance_Å": 0.45, "screening": 0.0712, "electrons": "29 σ, 32 π, 12 δ", "S²": 0.76, "highest_filled_level_eV": -4.23, "dipole_D": -4.46, "starts_tried": 8}, {"distance_Å": 0.5, "screening": 0.0591, "electrons": "30 σ, 31 π, 12 δ", "S²": 0.76, "highest_filled_level_eV": -4.46, "dipole_D": -5.56, "next_configuration_eV": 0.73, "starts_tried": 12}, {"distance_Å": 0.6, "screening": 0.04, "electrons": "30 σ, 31 π, 12 δ", "S²": 0.76, "highest_filled_level_eV": -3.35, "dipole_D": -4.06, "starts_tried": 11}, {"distance_Å": 0.7, "screening": 0.0275, "electrons": "30 σ, 31 π, 12 δ", "S²": 0.76, "highest_filled_level_eV": -3.56, "dipole_D": -2.63, "starts_tried": 11}, {"distance_Å": 0.8, "screening": 0.0198, "electrons": "30 σ, 31 π, 12 δ", "S²": 0.76, "highest_filled_level_eV": -3.99, "dipole_D": -1.97, "next_configuration_eV": 0.35, "starts_tried": 19}, {"distance_Å": 0.9, "screening": 0.0148, "electrons": "30 σ, 32 π, 11 δ", "S²": 0.75, "highest_filled_level_eV": -4.99, "dipole_D": -3.99, "starts_tried": 13}, {"screening": 0.0112, "electrons": "30 σ, 32 π, 11 δ", "S²": 0.75, "highest_filled_level_eV": -3.65, "dipole_D": -4.15, "starts_tried": 16}, {"distance_Å": 1.1, "screening": 0.00835, "electrons": "31 σ, 32 π, 10 δ", "spin": 3, "S²": 3.76, "highest_filled_level_eV": -3.72, "next_configuration_eV": 0.19, "starts_tried": 20}, {"distance_Å": 1.2, "screening": 0.0061, "electrons": "31 σ, 32 π, 10 δ", "spin": 3, "S²": 3.76, "highest_filled_level_eV": -3.85, "dipole_D": -1.68, "next_configuration_eV": 0.95, "starts_tried": 16}, {"distance_Å": 1.3, "screening": 0.00444, "electrons": "31 σ, 32 π, 10 δ", "spin": 3, "S²": 3.76, "highest_filled_level_eV": -3.17, "dipole_D": -1.73, "next_configuration_eV": 0.51, "starts_tried": 16}, {"distance_Å": 1.4, "screening": 0.00324, "electrons": "32 σ, 32 π, 9 δ", "S²": 0.98, "highest_filled_level_eV": -3.59, "dipole_D": -0.35, "spin_in_other_methods": {"Hartree–Fock": 3}, "next_configuration_eV": 0.2, "starts_tried": 18}, {"distance_Å": 1.5, "screening": 0.00233, "electrons": "32 σ, 32 π, 9 δ", "spin": 3, "S²": 3.76, "highest_filled_level_eV": -3.19, "dipole_D": -1.46, "next_configuration_eV": 0.11, "starts_tried": 22}, {"distance_Å": 1.6, "screening": 0.00161, "electrons": "33 σ, 32 π, 8 δ", "S²": 0.75, "highest_filled_level_eV": -3.99, "dipole_D": -1.86, "next_configuration_eV": 0.36, "starts_tried": 14}, {"distance_Å": 1.8, "screening": 0.000566, "electrons": "33 σ, 32 π, 8 δ", "S²": 0.76, "highest_filled_level_eV": -4.01, "dipole_D": -3.8, "next_configuration_eV": 0.94, "starts_tried": 14}, {"distance_Å": 2.0, "screening": -6.41e-05, "electrons": "33 σ, 32 π, 8 δ", "S²": 0.76, "highest_filled_level_eV": -4.07, "dipole_D": -4.56, "next_configuration_eV": 0.93, "starts_tried": 14}, {"distance_Å": 2.2, "screening": -0.000413, "electrons": "33 σ, 32 π, 8 δ", "S²": 0.76, "highest_filled_level_eV": -4.24, "dipole_D": -5.06, "next_configuration_eV": 0.79, "starts_tried": 14}]}, "convergence_with_the_basis": [{"distance_Å": 0.4, "r²SCAN_eV": {"double_zeta": 3463.4, "triple_zeta": 3420.0, "quadruple_zeta": 3413.3}, "triple_over_quadruple_in_%": 0.2}, {"distance_Å": 0.9, "r²SCAN_eV": {"double_zeta": 265.5, "triple_zeta": 258.4, "quadruple_zeta": 257.5}, "triple_over_quadruple_in_%": 0.3}, {"distance_Å": 1.5, "r²SCAN_eV": {"double_zeta": 25.03, "triple_zeta": 24.47, "quadruple_zeta": 24.35}, "triple_over_quadruple_in_%": 0.5}, {"distance_Å": 1.8, "r²SCAN_eV": {"double_zeta": 5.06, "triple_zeta": 4.945, "quadruple_zeta": 4.914}, "triple_over_quadruple_in_%": 0.6}], "against_VASP": {"about": "How close VASP's PAW files can come. These are other runs than those above: r²SCAN without spin and with Fermi smearing of 0.3 eV, for the pair and its atoms, so that both codes treat spin and occupations alike. The values are free energies. VASP had its PBE-made files, a cubic box of 11 Å and the stated cutoff. Its error is against PySCF with all electrons, and includes those of its frozen cores, its overlapping spheres, its cutoff and its box, and that of PySCF's basis. The box's reached 3.5% in tests with Cs, at 3 eV. VASP's error is given as a percentage only where the all-electron repulsion is over 3 eV. A null is a run that didn't converge or finish, as VASP's may not where its spheres overlap far.", "values": [{"distance_Å": 0.9, "all_electrons_eV": 258.4, "VASP_eV": {"Sc and Te at 400 eV": 17.77, "Sc_sv and Te at 400 eV": 110.6, "Sc_sv_GW and Te_sv_GW at 900 eV": 296.2}, "error_in_%": {"Sc and Te at 400 eV": -93.1, "Sc_sv and Te at 400 eV": -57.2, "Sc_sv_GW and Te_sv_GW at 900 eV": 14.7}}, {"distance_Å": 1.0, "all_electrons_eV": 175.5, "VASP_eV": {"Sc and Te at 400 eV": 17.94, "Sc_sv and Te at 400 eV": 80.77, "Sc_sv_GW and Te_sv_GW at 900 eV": 189.2}, "error_in_%": {"Sc and Te at 400 eV": -89.8, "Sc_sv and Te at 400 eV": -54.0, "Sc_sv_GW and Te_sv_GW at 900 eV": 7.8}}, {"distance_Å": 1.1, "all_electrons_eV": 119.4, "VASP_eV": {"Sc and Te at 400 eV": 19.03, "Sc_sv and Te at 400 eV": 61.31, "Sc_sv_GW and Te_sv_GW at 900 eV": 123.0}, "error_in_%": {"Sc and Te at 400 eV": -84.1, "Sc_sv and Te at 400 eV": -48.7, "Sc_sv_GW and Te_sv_GW at 900 eV": 3.1}}, {"distance_Å": 1.2, "all_electrons_eV": 80.63, "VASP_eV": {"Sc and Te at 400 eV": 19.52, "Sc_sv and Te at 400 eV": 47.61, "Sc_sv_GW and Te_sv_GW at 900 eV": 81.68}, "error_in_%": {"Sc and Te at 400 eV": -75.8, "Sc_sv and Te at 400 eV": -41.0, "Sc_sv_GW and Te_sv_GW at 900 eV": 1.3}}, {"distance_Å": 1.3, "all_electrons_eV": 54.11, "VASP_eV": {"Sc and Te at 400 eV": 18.97, "Sc_sv and Te at 400 eV": 37.2, "Sc_sv_GW and Te_sv_GW at 900 eV": 54.54}, "error_in_%": {"Sc and Te at 400 eV": -64.9, "Sc_sv and Te at 400 eV": -31.2, "Sc_sv_GW and Te_sv_GW at 900 eV": 0.8}}, {"distance_Å": 1.4, "all_electrons_eV": 36.43, "VASP_eV": {"Sc and Te at 400 eV": 17.41, "Sc_sv and Te at 400 eV": 28.82, "Sc_sv_GW and Te_sv_GW at 900 eV": 36.5}, "error_in_%": {"Sc and Te at 400 eV": -52.2, "Sc_sv and Te at 400 eV": -20.9, "Sc_sv_GW and Te_sv_GW at 900 eV": 0.2}}, {"distance_Å": 1.5, "all_electrons_eV": 24.46, "VASP_eV": {"Sc and Te at 400 eV": 15.03, "Sc_sv and Te at 400 eV": 21.64, "Sc_sv_GW and Te_sv_GW at 900 eV": 24.37}, "error_in_%": {"Sc and Te at 400 eV": -38.6, "Sc_sv and Te at 400 eV": -11.5, "Sc_sv_GW and Te_sv_GW at 900 eV": -0.4}}, {"distance_Å": 1.6, "all_electrons_eV": 15.84, "VASP_eV": {"Sc and Te at 400 eV": 11.97, "Sc_sv and Te at 400 eV": 15.17, "Sc_sv_GW and Te_sv_GW at 900 eV": 15.73}, "error_in_%": {"Sc and Te at 400 eV": -24.4, "Sc_sv and Te at 400 eV": -4.2, "Sc_sv_GW and Te_sv_GW at 900 eV": -0.7}}, {"distance_Å": 1.8, "all_electrons_eV": 4.972, "VASP_eV": {"Sc and Te at 400 eV": 4.496, "Sc_sv and Te at 400 eV": 5.072, "Sc_sv_GW and Te_sv_GW at 900 eV": 4.914}, "error_in_%": {"Sc and Te at 400 eV": -9.6, "Sc_sv and Te at 400 eV": 2.0, "Sc_sv_GW and Te_sv_GW at 900 eV": -1.2}}, {"distance_Å": 2.0, "all_electrons_eV": -0.496, "VASP_eV": {"Sc and Te at 400 eV": -0.622, "Sc_sv and Te at 400 eV": -0.45, "Sc_sv_GW and Te_sv_GW at 900 eV": -0.516}}, {"distance_Å": 2.2, "all_electrons_eV": -2.969, "VASP_eV": {"Sc and Te at 400 eV": -3.071, "Sc_sv and Te at 400 eV": -2.94, "Sc_sv_GW and Te_sv_GW at 900 eV": -2.969}}]}, "notes_on_the_results": {"doubts": ["CCSD(T) gave no result at 0.25 Å, as it or its Hartree–Fock run didn't converge, or its frozen orbitals had no gap above them in the smaller basis."]}, "run_times": ["a free atom's levels in PySCF, in r²SCAN and then Hartree–Fock, to choose its frozen core, 2 runs (1 atoms): 5 to 15 s each on 16 vCPUs (AMD EPYC).", "all-electron runs of a free atom in PySCF: a search of its configurations in r²SCAN, and then LDA, PBE0, ωB97M-V, Hartree–Fock, MP2 and CCSD(T), 2 runs (1 atoms): 42 to 182 s each on 16 vCPUs (AMD EPYC).", "all-electron runs of the pair at each distance in PySCF: a search of its configurations in r²SCAN, and then LDA, PBE0, ωB97M-V, Hartree–Fock, MP2 and CCSD(T) (2 atoms): 3,766 s on 32 vCPUs (AMD EPYC).", "a search of the pair's configurations, in all-electron Hartree–Fock in PySCF (2 atoms): 2,583 s on 16 vCPUs (AMD EPYC).", "all-electron runs of a free atom in PySCF, from each high-spin filling of its s and d orbitals: r²SCAN, LDA, PBE0, ωB97M-V, Hartree–Fock, MP2 and CCSD(T) (1 atoms): 57 s on 16 vCPUs (AMD EPYC).", "all-electron r²SCAN single points without spin in PySCF, of the pair and its atoms (2 atoms): 186 s on 16 vCPUs (AMD EPYC)."]}